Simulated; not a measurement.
{"formula": "Tl3CeU2Se6", "space_group": "C2/m", "property": "orbital make-up of the electronic states", "method": {"name": "r²SCAN+rVV10, with Löwdin's projections of the states", "program": "our DFT code", "known_error": "In our tests on 61 crystals, our DFT code and VASP agreed within 0.05 eV on a centre and 1 point on a share nine times in ten, but another choice of orbitals often changes a share by 10 to 60% of itself, and typically moves a centre by 0.1 eV, or by 0.3 for an early metal's d and 0.7 for a metal's p."}, "notes": ["Our DFT code projects the states on free atoms' orbitals, made orthogonal by Löwdin's method, and our own script averages over energy, so counts and shares are approximate.", "A shell's centre is the mean energy of the middle 80% of its filled states, over all its element's atoms, and its marks are the means around their 10% and 90% points. Its count includes its share of the bonds, so a formally empty shell has one too.", "Energies are from the valence-band top, and states are counted down to −12 eV, or −17 for Tl 6s, Tl 6p, Ce 5d, U 6d and Se 4p. A shell may have gaps between its marks, so its centre is a mean and needn't be a level. Weight in a distant band can pull a mark far out, and the centre too.", "In reality the 5f states of U are much changed by spin–orbit coupling and by correlation, which are left out, so their figures are only a rough guide.", "The shares of the highest filled and the lowest empty state are means over any states that are degenerate with them. Those within 0.3 eV can differ, since a flatter band nearby can outweigh that state.", "The rest of the states lies in shells that aren't named, such as most elements' outer s, or in no orbital, as between the atoms. Most metals' empty p shells aren't projected on, so their neighbours' counts and shares take in part of that weight.", "The d shells of Ce and U are wide enough to take in part of the neighbours' states, so their weight in the filled states can be too high.", "These states are calculated without spin–orbit coupling, which would split Ce 4f, Se 4p and Tl 6p.", "The remaining notes are on the crystal's structure and ground state.", "r²SCAN leaves the 4f electron of trivalent Ce at the Fermi level, which can make an insulator a metal. A partly filled 4f shell has several states in r²SCAN, and a calculation can end in one that is up to 0.1 eV per atom above the lowest.", "A partly filled 5f shell has several states in r²SCAN, and a calculation can end in one that is up to 0.1 eV per atom above the lowest, with another gap and another ranking of the magnetic orders.", "The ground state's moments on uranium are the spins alone, without the orbital moments that spin–orbit coupling brings. The real moments on uranium, and their order, may be quite different, or they may vanish.", "r²SCAN puts the filled 5f levels of uranium too high and the empty ones too low, so the real gap may be much wider than r²SCAN's.", "With spin–orbit coupling a gap in r²SCAN+rVV10 is usually too narrow, so it needn't be nearer the real one than the gap without.", "r²SCAN+rVV10 can choose the wrong magnetic order, or give one to a crystal that really has none."], "caution": "The crystal's structure or ground state is in some doubt; see the notes after the results.", "structure": {"cell": {"a": 7.414, "b": 12.84, "c": 8.063, "beta": 107.85}, "sites": [["Tl", "2a", 0, 0, 0], ["Tl", "4g", 0, 0.3343, 0], ["Ce", "2d", 0, 0.5, 0.5], ["U", "4h", 0, 0.1671, 0.5], ["Se", "4i", 0.2326, 0, 0.7107], ["Se", "8j", 0.2395, 0.3313, 0.7125]], "relaxed_in": "r²SCAN+rVV10", "starting_structure": "a calculated one from the Alexandria database"}, "values": {"filled_shells": {"Tl 6s": {"electrons_per_atom": 1.9, "centre_eV": -5.62, "lower_mark_eV": -6.9, "upper_mark_eV": -2.3}, "Tl 6p": {"electrons_per_atom": 0.9, "centre_eV": null, "lower_mark_eV": null, "upper_mark_eV": -2.6}, "Ce 5d": {"electrons_per_atom": 1.8, "centre_eV": null, "lower_mark_eV": null, "upper_mark_eV": -1.7}, "Ce 4f": {"electrons_per_atom": 1.2, "centre_eV": -0.5, "lower_mark_eV": -2.3, "upper_mark_eV": -0.2}, "U 6d": {"electrons_per_atom": 2.0, "centre_eV": null, "lower_mark_eV": null, "upper_mark_eV": -2.4}, "U 5f": {"electrons_per_atom": 3.1, "centre_eV": -0.37, "lower_mark_eV": -2.2, "upper_mark_eV": -0.1}, "Se 4p": {"electrons_per_atom": 4.5, "centre_eV": -3.34, "lower_mark_eV": -4.9, "upper_mark_eV": -2.3}}, "shares_within_0.3_eV_of_the_valence_band_top_percent": {"U 5f": 84, "Ce 4f": 5, "Se 4p": 4, "Ce 5d": 2, "U 6d": 2, "Tl 6p": 1, "the rest": 1}, "shares_within_0.3_eV_of_the_conduction_band_bottom_percent": {"Ce 4f": 63, "U 6d": 15, "Ce 5d": 6, "U 5f": 5, "Se 4p": 4, "Tl 6p": 3, "the rest": 3}, "shares_of_the_highest_filled_state_percent": {"U 5f": 84, "Se 4p": 9, "Ce 4f": 3, "U 6d": 2, "Tl 6p": 1, "the rest": 1}, "shares_of_the_lowest_empty_state_percent": {"Ce 4f": 65, "U 6d": 13, "U 5f": 6, "Tl 6p": 6, "Ce 5d": 3, "Se 4p": 3, "the rest": 4}}, "ground_state": {"method": "r²SCAN+rVV10", "program": "our DFT code", "energy_above_hull_meV_per_atom": 9, "magnetic_order": "antiferromagnetic"}, "notes_on_the_results": {"notes": ["Part of Tl 6p lies far down, among the s bands, which pull its lower mark down to −13.3 eV, and can pull its centre too, which comes out at −5.06 eV, so neither is given as a value.", "Part of Ce 5d lies far down, among the s bands, which pull its lower mark down to −11.8 eV, and can pull its centre too, which comes out at −4.11 eV, so neither is given as a value.", "Part of U 6d lies far down, among the s bands, which pull its lower mark down to −13.3 eV, and can pull its centre too, which comes out at −4.67 eV, so neither is given as a value.", "The remaining notes are on the crystal's structure and ground state.", "The ground state's band edges weren't searched for again with spin–orbit coupling, so its gap with that may be too wide."]}, "run_times": {"this_property": ["Our DFT code, r²SCAN+rVV10 single point with density of states (24 atoms, 48 k-points, 320-point k-mesh for the density of states, spin-polarised): 20 min on 16 vCPUs (AMD EPYC)."]}}